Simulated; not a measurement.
{"formula": "BaCa4Zn", "space_group": "P4/mmm", "property": "relaxed structure and formation energy", "method": {"name": "r²SCAN", "program": "dft", "known_error": "On alloys and other crystals with few anions or none in our tests, it missed measured formation enthalpies by 0.05 eV per atom and volumes by 1.5% on average. Its competing phases and elements may have used any of our builds. Put on one zero, their energies agreed within 0.13 meV per atom in nine of ten, but about one magnetic run in fifty ended in another state."}, "notes": ["A learned potential took the relaxation's first steps, and DFT finished it. No distortion of lower symmetry was looked for, except any that an order of spins or orbitals brings, so the crystal may be unstable against one.", "The hull is built from a list of measured and predicted phases of these elements, in the same method. Most of those were relaxed by a learned potential and then loosely by DFT, which in a few left the potential's cell as it was.", "The states at the Fermi level are averaged over about 0.1 eV.", "A label such as Ca1 counts that element's sites, in the structure's order.", "The formation energy is relative to bcc Ba, fcc Ca and hcp Zn.", "Our list of phases has no other structure of this formula, so none was compared.", "r²SCAN can give a metal moments that are too large, or that the real one lacks, and can choose the wrong order."], "caution": "Some of these results are doubtful; see the notes after them.", "structure": {"cell": {"a": 3.839, "c": 16.089}, "sites": [["Ba", "1a", 0, 0, 0], ["Ca", "2g", 0, 0, 0.3922], ["Ca", "2h", 0.5, 0.5, 0.2085], ["Zn", "1d", 0.5, 0.5, 0.5]], "relaxed_in": "r²SCAN", "before_relaxation": {"source": "a calculated one from the Alexandria database", "space_group": "P4/mmm", "cell": {"a": 3.885, "c": 15.528}, "sites": [["Ba", "1a", 0, 0, 0], ["Ca", "2g", 0, 0, 0.389], ["Ca", "2h", 0.5, 0.5, 0.2076], ["Zn", "1d", 0.5, 0.5, 0.5]]}}, "values": {"formation_energy_eV_per_atom": -0.051, "energy_above_hull_meV_per_atom": 34, "cohesive_energy_eV_per_atom": 2.02, "band_gap_eV": 0.0, "states_at_fermi_level_per_eV_per_atom": 0.73, "unenhanced_sommerfeld_coefficient_mJ_per_K2_per_mol_of_atoms": 1.71, "density_g_per_cm3": 2.54, "volume_Å3_per_atom": 39.52, "magnetic_order": "ferromagnetic", "kind_of_order_is_decided_in_this_method": false, "net_moment_μB_per_formula_unit": 0.07, "dimensions_of_bonding": 3, "is_polar": false, "nearest_neighbours_Å": {"Ca–Zn": 3.22, "Ca–Ca": 3.47, "Ba–Ba": 3.84}, "neighbours": {"Ba": "4 Ba at 3.84 Å and 8 Ca at 4.32 Å [distorted cuboctahedron]", "Ca1": "4 Zn at 3.22 Å and 9 Ca (1 at 3.47, 4 at 3.84 and 4 at 4.01 Å)", "Ca2": "8 Ca (4 at 3.84 and 4 at 4.01 Å) and 4 Ba at 4.32 Å", "Zn": "8 Ca at 3.22 Å [cube]"}, "shortest_distances_of_other_pairs_Å": {"Zn–Zn": 3.84}, "lowest_mixture_of_other_formulas": [{"formula": "Ca2Zn", "space_group": "I4/mmm", "share_of_atoms": 0.5, "formation_energy_eV_per_atom": -0.171, "structure_is_by_analogy": true}, {"formula": "Ca", "share_of_atoms": 0.333}, {"formula": "Ba", "share_of_atoms": 0.167}], "energy_above_that_mixture_meV_per_atom": 34}, "notes_on_the_results": {"notes": ["The magnetic order is undecided, since no order with opposed spins was tried."]}, "run_times": {"relaxation_and_ground_state": ["The learned potential PET-MAD, first guess at the structure, which DFT may not use (6 atoms): 13 s on 4 vCPUs (AMD EPYC).", "r²SCAN single point, 4 runs (6 atoms): from 7 s (243 k-points, light settings) to 23 s (243 k-points, spin-polarised, light settings) on 4 vCPUs (AMD EPYC), summing to 60 s.", "r²SCAN relaxation, 3 runs (6 atoms): from 14 s (507 k-points, 6 steps) to 33 s (507 k-points, spin-polarised, 5 steps) on 16 vCPUs, summing to 65 s.", "r²SCAN single point with band energies (6 atoms, 507 k-points, bands at 111 k-points, spin-polarised): 24 s on 16 vCPUs (AMD EPYC).", "Together these used 29 vCPU-minutes."]}}